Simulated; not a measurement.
{"material": "Hf₃Ge₂ on c-BN(001)", "family": "contacts to nitride semiconductors", "design": {"semiconductor": "c-BN", "face": "(001)", "contact": "Hf3Ge2"}, "name": "Hf₃Ge₂ on c-BN(001)", "semiconductor": "c-BN", "semiconductor_face": "(001)", "contact": "Hf3Ge2", "contact_structure": "U₃Si₂ type", "contact_space_group": "P4/mbm", "spin": "none, so any magnetic order is left out", "terminating_element": null, "segregated_element": null, "method": "Periodic cells of alternating semiconductor and contact, each with two interfaces and its own orientation of the contact, which takes the strain. The learned potential PET-MAD chose each cell's endings and arrangement. Our DFT code then relaxed all but the semiconductor's middle in r²SCAN (PAW, 480 eV). A barrier joins r²SCAN's Fermi level to the bulk's HSE06 band edges through the electrostatic potential in that middle, with spin–orbit coupling in the valence edge. It and the interface energy are means of the cell's two interfaces. The interface energy is against the bulk semiconductor and the strained contact, whose strain energy is the learned potential's, at the chemical potentials given, which are in the middle of any range that is left free, and against the pure element for any added atoms. That with no reservoir has each cell at the potentials that favour it least, of those that the two crystals allow. A relaxation has settled once its forces are under 0.12 eV/Å and the next step promises under 0.03 eV, or once they are under 0.35 eV/Å and two steps have gained under 0.03 eV.", "check_against_measurements": {"summary": "This method failed its comparison with measurements on such contacts. Against published electron barriers of 13 contacts on GaN and AlN, it was 1.16 eV off (root mean square), though studies of n-type and p-type layers differ by more than that among themselves. Within one study, the difference between two contacts was 1.00 eV off, which is worse than the 0.42 eV of predicting none. AlGaN₂, BN, most compounds and interface energies are unchecked. That comparison came before the search was made to favour stoichiometric faces, and a rerun of most of its cases was still worse than predicting none. The calculated gaps of GaN and AlN are 3.15 and 5.61 eV, against a measured 3.43 (Liu et al., MRS Proceedings) and 6.02 (Physical Review B 82, 075208, 2010). So these values are this method's, and aren't known to be a real contact's.", "properties": {}}, "notes": ["with one cell, the barrier is that of the arrangement found, and another search could give a different one", "every interface is clean and at 0 K; the search lets the outer 3 to 4 Å of each crystal mix, which for a reactive metal can take up most or all of the contact, as that may be only 11 Å thick", "the search is short and can miss the lowest arrangement, and the barriers have no image lowering or band bending", "the k-mesh is shifted to leave out the zone's centre, so states at a band's very edge aren't sampled; a negative barrier means that the Fermi level lies in the band, and its size is rough", "VASP supplied the band edges' small steps from the k-mesh to the true extrema, and the spin–orbit shift", "in choosing the cells, any more or less N than a stoichiometric face has was priced at whichever end of the semiconductor's range of chemical potentials favours it least"], "electron_barrier_eV": 2.68, "hole_barrier_eV": 3.1, "hse06_band_gap_eV": 5.78, "interface_energy_J_per_m2": 2.78, "interface_energy_with_no_reservoir_J_per_m2": 3.98, "values_are": "means over the cells", "cells_without_a_result": 0, "barrier_standard_error_eV": 0.27, "barrier_standard_error_is": "from the 0.27 eV by which such a contact's cells usually scatter", "chemical_potentials_against_the_elements_eV": {"B": -1.32, "N": -1.32, "Hf": -0.63, "Ge": -0.95}, "cells": [{"contact_face": "(001)", "contact_strains_percent": [1.6, 1.6], "area_angstrom2": 52.2, "formula": "B73Ge16Hf28N77", "electron_barrier_eV": 2.68, "hole_barrier_eV": 3.1, "interface_energy_J_per_m2": 2.78, "rough_electron_barriers_at_the_semiconductors_upper_and_lower_faces_from_the_field_in_its_middle_eV": [2.87, 2.49], "k_mesh": [4, 4, 1], "largest_force_eV_per_angstrom": 0.133, "relaxation_settled": true, "thickest_mixed_layer_angstrom": 0.0, "contact_atoms": 44, "contact_atoms_over_3.6_angstrom_from_the_semiconductors": 31, "structure_from_the_learned_potential": {"lattice_angstrom": [[5.11, 5.11, 0.0], [-5.11, 5.11, 0.0], [0.71, 1.558, 34.115]], "species": ["Ge", "Hf", "Hf", "Ge", "Ge", "Ge", "Hf", "Hf", "Hf", "B", "Hf", "N", "N", "N", "N", "N", "N", "B", "B", "B", "B", "B", "B", "B", "B", "N", "N", "N", "N", "N", "N", "N", "N", "B", "B", "B", "B", "B", "B", "B", "B", "N", "N", "N", "N", "N", "N", "N", "N", "B", "B", "B", "B", "B", "B", "B", "B", "N", "N", "N", "N", "N", "N", "N", "N", "B", "B", "B", "B", "B", "B", "B", "B", "N", "N", "N", "N", "N", "N", "N", "N", "B", "B", "B", "B", "B", "B", "B", "B", "N", "N", "N", "N", "N", "N", "N", "N", "B", "B", "B", "B", "B", "B", "B", "B", "N", "N", "N", "N", "N", "N", "N", "N", "B", "B", "B", "B", "B", "B", "B", "B", "N", "N", "N", "N", "N", "N", "N", "N", "B", "B", "B", "B", "B", "B", "B", "B", "N", "N", "N", "N", "N", "N", "N", "N", "B", "B", "B", "B", "B", "B", "B", "B", "N", "N", "N", "N", "N", "N", "N", "Hf", "Hf", "Hf", "Hf", "Ge", "Ge", "Ge", "Ge", "Hf", "Hf", "Hf", "Hf", "Hf", "Hf", "Ge", "Ge", "Ge", "Ge", "Hf", "Hf", "Hf", "Hf", "Hf", "Hf", "Ge", "Ge", "Ge", "Ge", "Hf", "Hf", "Hf", "Hf", "Hf", "Hf"], "cartesian_positions_angstrom": [[-1.7, 7.58, -11.698], [0.767, 3.783, -11.695], [0.797, 8.851, -11.605], [-1.801, 4.929, -11.448], [-0.401, 1.177, -11.434], [2.017, 6.333, -11.435], [3.255, 4.294, -9.742], [-3.405, 6.564, -9.619], [-0.062, 6.296, -9.466], [0.871, 3.82, -9.358], [-1.5, 2.988, -9.307], [-1.745, 7.611, -8.458], [0.439, 2.745, -8.464], [1.313, 7.475, -8.141], [-1.269, 4.954, -8.12], [-3.814, 5.224, -8.125], [3.818, 5.276, -8.083], [0.04, 0.068, -7.322], [-2.591, 5.1, -7.287], [2.529, 7.633, -7.175], [-2.34, 7.647, -7.166], [0.282, 7.652, -7.138], [-0.167, 2.59, -7.158], [-0.266, 5.064, -7.086], [2.814, 5.14, -7.088], [2.539, 3.826, -6.384], [0.009, 8.935, -6.364], [-0.002, 6.367, -6.321], [-2.546, 6.409, -6.322], [-0.007, 1.312, -6.317], [-2.585, 3.836, -6.307], [-0.027, 3.84, -6.286], [2.538, 6.362, -6.282], [1.271, 1.305, -5.41], [-3.827, 3.84, -5.402], [-1.235, 8.932, -5.406], [1.27, 3.834, -5.404], [-1.258, 1.282, -5.384], [-1.33, 3.831, -5.372], [1.286, 6.365, -5.368], [-1.292, 6.395, -5.378], [3.842, 5.102, -4.519], [-3.84, 5.119, -4.517], [1.282, 2.571, -4.513], [-1.278, 7.67, -4.517], [1.274, 5.096, -4.504], [1.264, 7.662, -4.506], [-1.286, 2.553, -4.496], [-1.292, 5.113, -4.505], [5.113, 5.111, -3.602], [0.002, 2.557, -3.599], [-2.564, 2.554, -3.597], [-2.564, 5.116, -3.601], [2.551, 2.559, -3.601], [2.557, 5.104, -3.602], [-0.008, 5.108, -3.596], [-0.002, 7.665, -3.597], [0.0, 1.278, -2.71], [0.0, 3.832, -2.71], [-2.555, 3.832, -2.71], [-2.555, 6.387, -2.71], [2.555, 3.832, -2.71], [2.555, 6.387, -2.71], [0.0, 6.387, -2.71], [0.0, 8.942, -2.71], [-3.832, 3.832, -1.807], [1.278, 1.278, -1.807], [3.832, 6.387, -1.807], [-1.278, 3.832, -1.807], [-1.278, 6.387, -1.807], [3.832, 3.832, -1.807], [1.278, 3.832, -1.807], [1.278, 6.387, -1.807], [-3.832, 5.11, -0.903], [1.278, 2.555, -0.903], [-1.278, 2.555, -0.903], [-1.278, 5.11, -0.903], [-1.278, 7.665, -0.903], [3.832, 5.11, -0.903], [1.278, 5.11, -0.903], [1.278, 7.665, -0.903], [-2.555, 2.555, 0.0], [-2.555, 5.11, 0.0], [5.11, 5.11, 0.0], [0.0, 2.555, 0.0], [0.0, 5.11, 0.0], [0.0, 7.665, 0.0], [2.555, 2.555, 0.0], [2.555, 5.11, 0.0], [-2.555, 3.832, 0.903], [-2.555, 6.387, 0.903], [0.0, 1.278, 0.903], [0.0, 3.832, 0.903], [0.0, 6.387, 0.903], [0.0, 8.942, 0.903], [2.555, 3.832, 0.903], [2.555, 6.387, 0.903], [3.832, 6.387, 1.807], [-1.278, 3.832, 1.807], [-3.832, 3.832, 1.807], [1.278, 1.278, 1.807], [1.278, 3.832, 1.807], [1.278, 6.387, 1.807], [-1.278, 6.387, 1.807], [3.832, 3.832, 1.807], [-1.278, 2.555, 2.71], [-1.278, 5.11, 2.71], [-3.832, 5.11, 2.71], [1.278, 2.555, 2.71], [1.278, 5.11, 2.71], [1.278, 7.665, 2.71], [-1.278, 7.665, 2.71], [3.832, 5.11, 2.71], [5.112, 5.118, 3.605], [0.0, 2.551, 3.605], [2.552, 7.659, 3.605], [-2.551, 5.115, 3.605], [2.56, 2.552, 3.604], [2.551, 5.115, 3.604], [0.001, 5.108, 3.604], [-0.0, 7.668, 3.605], [2.558, 3.835, 4.511], [-0.007, 6.386, 4.509], [-0.0, 3.82, 4.512], [0.002, 8.956, 4.512], [-2.552, 3.831, 4.509], [-2.548, 6.387, 4.518], [2.54, 6.386, 4.52], [0.0, 1.28, 4.512], [3.827, 3.879, 5.389], [1.288, 3.79, 5.389], [-3.819, 3.866, 5.39], [-1.285, 3.798, 5.395], [-1.263, 6.373, 5.401], [1.252, 6.395, 5.397], [3.824, 6.387, 5.411], [-3.823, 6.394, 5.414], [-1.238, 7.667, 6.3], [1.247, 5.103, 6.306], [1.265, 7.675, 6.313], [-1.291, 2.539, 6.327], [-1.254, 5.09, 6.324], [-3.809, 5.124, 6.324], [1.303, 2.544, 6.328], [3.816, 5.133, 6.324], [-0.002, 7.986, 7.046], [0.01, 4.797, 7.07], [-5.057, 5.157, 7.224], [-0.038, 2.529, 7.239], [-2.427, 7.662, 7.261], [2.443, 5.108, 7.272], [-2.549, 2.546, 7.282], [-2.554, 5.103, 7.288], [-0.013, 8.942, 8.127], [2.58, 3.839, 8.136], [-2.573, 3.802, 8.131], [0.025, 1.297, 8.139], [0.011, 3.848, 8.156], [-2.363, 6.348, 8.16], [2.376, 6.403, 8.164], [3.786, 5.203, 9.294], [1.422, 2.486, 9.303], [1.228, 7.874, 9.501], [-1.381, 4.736, 9.584], [-1.048, 6.561, 11.576], [-2.346, 2.747, 11.65], [0.267, 2.773, 11.682], [4.054, 4.066, 11.682], [-3.639, 5.287, 11.822], [1.477, 5.3, 11.846], [2.36, 2.746, 13.513], [-1.056, 1.052, 13.522], [0.651, 7.856, 13.491], [-1.068, 4.482, 13.497], [0.302, 2.761, 15.315], [4.058, 4.107, 15.319], [-1.053, 6.514, 15.321], [-2.41, 2.761, 15.317], [-3.612, 5.314, 15.289], [1.503, 5.314, 15.269], [2.356, 2.762, 17.131], [-1.052, 1.053, 17.126], [0.646, 7.864, 17.129], [-1.05, 4.462, 17.124], [0.302, 2.764, 18.933], [4.058, 4.117, 18.946], [-1.055, 6.503, 18.946], [-2.4, 2.765, 18.921], [-3.613, 5.309, 18.946], [1.506, 5.311, 18.968], [2.33, 2.707, 20.75], [-1.036, 1.093, 20.755], [0.692, 7.847, 20.738], [-1.085, 4.46, 20.779]]}, "structure_relaxed_in_r2scan": {"lattice_angstrom": [[5.11, 5.11, 0.0], [-5.11, 5.11, 0.0], [0.804, 1.488, 34.126]], "species": ["Ge", "Hf", "Hf", "Ge", "Ge", "Ge", "Hf", "Hf", "Hf", "B", "Hf", "N", "N", "N", "N", "N", "N", "B", "B", "B", "B", "B", "B", "B", "B", "N", "N", "N", "N", "N", "N", "N", "N", "B", "B", "B", "B", "B", "B", "B", "B", "N", "N", "N", "N", "N", "N", "N", "N", "B", "B", "B", "B", "B", "B", "B", "B", "N", "N", "N", "N", "N", "N", "N", "N", "B", "B", "B", "B", "B", "B", "B", "B", "N", "N", "N", "N", "N", "N", "N", "N", "B", "B", "B", "B", "B", "B", "B", "B", "N", "N", "N", "N", "N", "N", "N", "N", "B", "B", "B", "B", "B", "B", "B", "B", "N", "N", "N", "N", "N", "N", "N", "N", "B", "B", "B", "B", "B", "B", "B", "B", "N", "N", "N", "N", "N", "N", "N", "N", "B", "B", "B", "B", "B", "B", "B", "B", "N", "N", "N", "N", "N", "N", "N", "N", "B", "B", "B", "B", "B", "B", "B", "B", "N", "N", "N", "N", "N", "N", "N", "Hf", "Hf", "Hf", "Hf", "Ge", "Ge", "Ge", "Ge", "Hf", "Hf", "Hf", "Hf", "Hf", "Hf", "Ge", "Ge", "Ge", "Ge", "Hf", "Hf", "Hf", "Hf", "Hf", "Hf", "Ge", "Ge", "Ge", "Ge", "Hf", "Hf", "Hf", "Hf", "Hf", "Hf"], "cartesian_positions_angstrom": [[-1.693, 7.645, -11.678], [0.757, 3.832, -11.63], [0.778, 8.903, -11.729], [-1.818, 4.942, -11.452], [-0.413, 1.248, -11.449], [1.952, 6.384, -11.426], [3.206, 4.37, -9.759], [-3.467, 6.566, -9.621], [-0.103, 6.285, -9.446], [0.83, 3.911, -9.214], [-1.587, 3.019, -9.301], [-1.807, 7.629, -8.499], [0.384, 2.735, -8.467], [1.313, 7.534, -8.189], [-1.288, 4.964, -8.12], [-3.817, 5.224, -8.134], [3.815, 5.264, -8.074], [0.039, 0.071, -7.34], [-2.586, 5.103, -7.31], [2.549, 7.64, -7.176], [-2.355, 7.648, -7.194], [0.309, 7.672, -7.159], [-0.188, 2.586, -7.151], [-0.161, 5.038, -7.182], [2.753, 5.137, -7.128], [2.549, 3.822, -6.37], [0.013, 8.934, -6.368], [0.006, 6.376, -6.351], [-2.536, 6.411, -6.336], [-0.011, 1.312, -6.315], [-2.579, 3.832, -6.297], [-0.02, 3.836, -6.289], [2.543, 6.366, -6.28], [1.278, 1.301, -5.438], [-3.825, 3.848, -5.422], [-1.236, 8.928, -5.426], [1.273, 3.823, -5.42], [-1.261, 1.272, -5.396], [-1.317, 3.842, -5.396], [1.284, 6.365, -5.398], [-1.278, 6.394, -5.419], [3.844, 5.098, -4.518], [-3.835, 5.12, -4.523], [1.284, 2.561, -4.518], [-1.269, 7.666, -4.52], [1.277, 5.099, -4.513], [1.272, 7.663, -4.512], [-1.283, 2.555, -4.503], [-1.284, 5.121, -4.51], [5.118, 5.11, -3.612], [0.001, 2.557, -3.61], [-2.558, 2.553, -3.607], [-2.561, 5.117, -3.612], [2.556, 2.557, -3.613], [2.559, 5.103, -3.611], [-0.003, 5.107, -3.609], [0.006, 7.665, -3.609], [0.0, 1.278, -2.71], [0.0, 3.832, -2.71], [-2.555, 3.832, -2.71], [-2.555, 6.387, -2.71], [2.555, 3.832, -2.71], [2.555, 6.387, -2.71], [0.0, 6.387, -2.71], [0.0, 8.942, -2.71], [-3.832, 3.832, -1.807], [1.278, 1.278, -1.807], [3.832, 6.387, -1.807], [-1.278, 3.832, -1.807], [-1.278, 6.387, -1.807], [3.832, 3.832, -1.807], [1.278, 3.832, -1.807], [1.278, 6.387, -1.807], [-3.832, 5.11, -0.903], [1.278, 2.555, -0.903], [-1.278, 2.555, -0.903], [-1.278, 5.11, -0.903], [-1.278, 7.665, -0.903], [3.832, 5.11, -0.903], [1.278, 5.11, -0.903], [1.278, 7.665, -0.903], [-2.555, 2.555, 0.0], [-2.555, 5.11, 0.0], [5.11, 5.11, 0.0], [0.0, 2.555, 0.0], [0.0, 5.11, 0.0], [0.0, 7.665, 0.0], [2.555, 2.555, 0.0], [2.555, 5.11, 0.0], [-2.555, 3.832, 0.903], [-2.555, 6.387, 0.903], [0.0, 1.278, 0.903], [0.0, 3.832, 0.903], [0.0, 6.387, 0.903], [0.0, 8.942, 0.903], [2.555, 3.832, 0.903], [2.555, 6.387, 0.903], [3.832, 6.387, 1.807], [-1.278, 3.832, 1.807], [-3.832, 3.832, 1.807], [1.278, 1.278, 1.807], [1.278, 3.832, 1.807], [1.278, 6.387, 1.807], [-1.278, 6.387, 1.807], [3.832, 3.832, 1.807], [-1.278, 2.555, 2.71], [-1.278, 5.11, 2.71], [-3.832, 5.11, 2.71], [1.278, 2.555, 2.71], [1.278, 5.11, 2.71], [1.278, 7.665, 2.71], [-1.278, 7.665, 2.71], [3.832, 5.11, 2.71], [5.111, 5.122, 3.613], [-0.0, 2.55, 3.614], [2.551, 7.66, 3.613], [-2.552, 5.113, 3.613], [2.56, 2.555, 3.614], [2.551, 5.117, 3.613], [0.0, 5.103, 3.611], [-0.001, 7.668, 3.611], [2.557, 3.838, 4.514], [-0.004, 6.384, 4.509], [-0.002, 3.818, 4.513], [-0.0, 8.958, 4.507], [-2.56, 3.83, 4.511], [-2.543, 6.389, 4.517], [2.54, 6.388, 4.523], [0.002, 1.282, 4.517], [3.827, 3.88, 5.408], [1.286, 3.795, 5.41], [-3.825, 3.863, 5.409], [-1.292, 3.801, 5.411], [-1.259, 6.374, 5.417], [1.251, 6.393, 5.42], [3.82, 6.387, 5.434], [-3.818, 6.399, 5.433], [-1.239, 7.672, 6.303], [1.235, 5.1, 6.315], [1.258, 7.671, 6.323], [-1.299, 2.544, 6.324], [-1.263, 5.088, 6.325], [-3.812, 5.124, 6.317], [1.299, 2.55, 6.329], [3.814, 5.133, 6.326], [-0.006, 7.965, 7.065], [-0.003, 4.808, 7.092], [-5.054, 5.164, 7.223], [-0.053, 2.534, 7.242], [-2.42, 7.662, 7.27], [2.42, 5.107, 7.292], [-2.564, 2.539, 7.313], [-2.556, 5.099, 7.302], [-0.023, 8.956, 8.118], [2.569, 3.837, 8.15], [-2.589, 3.8, 8.15], [0.026, 1.3, 8.129], [-0.001, 3.847, 8.162], [-2.354, 6.346, 8.156], [2.368, 6.394, 8.183], [3.781, 5.222, 9.274], [1.433, 2.418, 9.279], [1.156, 8.021, 9.561], [-1.368, 4.655, 9.609], [-0.946, 6.508, 11.555], [-2.292, 2.732, 11.636], [0.334, 2.766, 11.679], [4.133, 4.049, 11.649], [-3.573, 5.27, 11.868], [1.557, 5.272, 11.872], [2.41, 2.734, 13.497], [-0.987, 1.007, 13.514], [0.743, 7.823, 13.469], [-0.979, 4.478, 13.481], [0.364, 2.74, 15.322], [4.127, 4.078, 15.322], [-0.973, 6.499, 15.318], [-2.334, 2.746, 15.318], [-3.538, 5.3, 15.259], [1.579, 5.291, 15.305], [2.415, 2.732, 17.138], [-0.977, 1.011, 17.132], [0.734, 7.848, 17.126], [-0.983, 4.454, 17.121], [0.372, 2.755, 18.939], [4.143, 4.089, 18.957], [-0.974, 6.488, 18.946], [-2.334, 2.744, 18.924], [-3.535, 5.294, 18.997], [1.578, 5.294, 18.943], [2.401, 2.708, 20.754], [-0.979, 1.077, 20.75], [0.766, 7.795, 20.761], [-0.988, 4.455, 20.779]]}}], "notes_on_the_results": {"notes": ["the search could add or remove atoms at the chemical potentials given, as if from a reservoir, and the interface energy includes what that gained; had the two crystals been their only source, with pure elements left over, the same cells would give 3.98 J/m², or less if those elements reacted in turn"]}, "run_times": ["structure search with the learned potential PET-MAD, 2 runs (194 to 199 atoms): 1,251 to 1,292 s each on 16 vCPUs (AMD EPYC).", "r²SCAN relaxation in our DFT code (194 atoms): 755 s on 16 vCPUs (AMD EPYC).", "r²SCAN single point in our DFT code (194 atoms): 1,535 s on 16 vCPUs (Intel Xeon)."]}